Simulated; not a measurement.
{"formula": "Al5O3N3", "space_group": "Pmm2", "property": "Bader charges", "method": {"name": "r²SCAN, with Bader's analysis of the density", "program": "our DFT code", "known_error": "In our tests on over 100 crystals, our DFT code's and VASP's mean charges of an element differed by 0.01 e in the median, and by about 0.3 e at most, in perchlorates, where our DFT code's match a calculation with all the electrons."}, "notes": ["Sites are numbered by element in the order of the structure's list, and are given only where an element's atoms differ by 0.05 e or more.", "A Bader charge is not an oxidation state: in a salt it's usually smaller, and in an alloy it also counts how the atoms share the space.", "Our own script averages the atoms' charges, and gives any maximum of the density on a bond between two like atoms of a non-metal or metalloid to those atoms.", "The remaining notes are on the crystal's structure and ground state.", "The gap in r²SCAN is typically 20 to 30% too narrow, by our tests."], "structure": {"cell": {"a": 3.059, "b": 9.286, "c": 4.369}, "sites": [["Al", "1a", 0, 0, 0], ["Al", "2g", 0, 0.3354, 0.0098], ["Al", "2h", 0.5, 0.1653, 0.5042], ["O", "1b", 0, 0.5, 0.8452], ["O", "2h", 0.5, 0.3075, 0.2291], ["N", "1c", 0.5, 0, 0.2529], ["N", "2g", 0, 0.1696, 0.7497]], "relaxed_in": "r²SCAN", "starting_structure": "a calculated one from the Alexandria database"}, "values": {"mean_charges_e": {"Al": 2.51, "O": -1.72, "N": -2.47}, "charges_of_unlike_sites_e": {"Al1": 2.47, "Al2": 2.54, "Al3": 2.5, "O1": -1.68, "O2": -1.74}, "mean_basin_volumes_Å3": {"Al": 3.7, "O": 17.8, "N": 17.3}}, "ground_state": {"method": "r²SCAN", "program": "our DFT code", "energy_above_hull_meV_per_atom": 117, "magnetic_order": "none"}, "run_times": {"this_property": ["Our DFT code, r²SCAN single point with Bader charges (11 atoms, 324 k-points): 14 s on 4 vCPUs (AMD EPYC)."]}}